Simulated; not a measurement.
{"material": "amorphous SiO₂/largely crystalline HfO₂ with an oxide layer of Li", "family": "dipole layers between amorphous silica and largely crystalline hafnia", "design": {"dopant": "Li", "codopant": null, "share": 50}, "added_cations_1e14_per_cm2": {"Li": 7.26}, "method": "Learned potentials made this structure. NEP89 quenched the two films, and PET-MAD relaxed them, and then, with every mass set to 25 u, melted the middle of the stack at 5000 K, held it at 3200 K for 4.5 ps, cooled it to 1400 K in 9 ps and then to 100 K, and relaxed it. r²SCAN at 500 eV (PAW, Γ point, dipole correction) then relaxed it for up to 12 steps, towards 0.12 eV/Å. Atoms tagged 0 stayed where the potentials put them, and those tagged 2 moved as one body. The undoped stacks' and crystalline oxides' values were calculated beforehand in the DFT code, with the same PAW files. A threshold shift is the vacuum step of a blank, which is the same stack with a layer of HfO₂, less this stack's.", "check_against_measurements": "This method missed its check: for six elements, differences between mean shifts were 0.32 V off, where 0.25 was allowed and predicting no change gives 0.44. That supports a large change's direction, and not its size. The other quantities are unchecked. No measured shift was compared for Li.", "limits": "There is no silicon channel, gate metal or fixed charge, and the layer was put at the interface by hand. The potentials have no explicit long-range electrostatics. PET-MAD's energies favour large dipoles more than r²SCAN's do, so it probably exaggerates differences between layers. The slab's free faces can set its gap. The melt's height is fixed by an assumed volume for each oxide, which the added thickness mostly repeats.", "note": "This is one small glass. Its step scatters from glass to glass by 0.6 to 1.2 V, depending on the layer, so only the mean of many is a prediction. A state's shares are as the DFT code divides it among the atoms, and another division would give other shares.", "zero_of_the_shifts": "The blank only adds HfO₂ to HfO₂, which should shift nothing, yet its vacuum step lies 0.26 ± 0.05 V from that of the stack with no layer, for an unknown cause. So the zero of these shifts is unsure by about that much, and those from the blank were mostly more negative than the measured ones.", "threshold_shift_of_all_cells_V": {"mean": -0.852, "standard_error": 0.079, "cells": 126, "mean_from_the_stack_with_no_layer": -0.586}, "r2SCAN": {"vacuum_step_hafnia_less_silica_eV": -1.376, "slab_gap_eV": 4.216, "highest_filled_state_shares": {"Si": 0.01, "O": 0.94, "Hf": 0.05, "Li": 0.0}, "lowest_empty_state_shares": {"Si": 0.0, "O": 0.4, "Hf": 0.59, "Li": 0.0}, "threshold_shift_V": -0.456, "largest_force_left_eV_per_angstrom": 0.079, "dopants": {"Li": {"effective_coordination_number": 3.02, "oxygen_bond_angstrom": 1.972, "share_of_its_oxygens_on_Si": 0.58, "share_of_its_oxygens_on_Hf": 0.53}}, "Si_O_Si_bridges": 43, "oxygens_on_one_Si": 11, "O_O_bonds": 0}, "structure_from_the_learned_potentials": {"cell_angstrom": [10.5, 10.5, 28.0], "elements": "Si O O O O Si O Si O O O O O O O O Si O O O O Si Si O Si Si Si Si O O O O O O O O O Si O O O Si Si O O O Si O Si Si Si Si O O Si O O O O O O O Si Si O O Si Si O Si O O Hf O O O Hf O O Hf O Hf Hf Hf O O O Hf Hf Hf O O O O O O O O O O O Hf O Hf Hf O O O Hf Hf O Hf O Hf O O O O O Hf Hf O O O O O Hf O O O O Hf Hf O Hf O O O O O O O Hf Hf Li O Li O Li O Li Li Li O Li Li", "tags": "111110011001101000000000011101110111111111001001100110110110101100000001212111111121211212121212122122221121111111212222212221112212211122221222111111111111", "positions_angstrom": [[3.553, 8.71, 13.849], [6.486, 4.312, 12.021], [9.153, 10.029, 13.273], [5.099, 9.094, 13.9], [4.083, 10.401, 10.752], [8.188, 0.898, 7.127], [1.486, 5.811, 5.478], [2.594, 0.134, 11.651], [0.62, 5.55, 12.616], [5.612, 6.841, 7.475], [10.018, 4.666, 8.737], [8.3, 3.358, 10.298], [0.46, 3.454, 11.098], [2.063, 1.444, 8.098], [8.795, 9.326, 10.648], [3.98, 1.221, 6.149], [5.26, 0.381, 6.72], [0.76, 6.857, 7.793], [5.217, 0.581, 8.321], [10.128, 4.132, 6.231], [8.543, 2.496, 7.454], [6.962, 6.324, 8.273], [1.515, 7.2, 6.387], [6.756, 0.891, 6.315], [4.861, 9.972, 9.429], [1.384, 4.717, 11.453], [9.69, 2.559, 10.652], [1.519, 9.113, 15.96], [9.312, 0.175, 6.153], [3.206, 1.565, 12.218], [8.712, 5.65, 11.412], [2.811, 4.204, 12.027], [3.102, 7.544, 6.601], [2.891, 9.542, 15.136], [4.68, 3.204, 13.678], [2.795, 9.187, 12.487], [6.272, 9.412, 10.065], [10.116, 0.852, 13.083], [1.642, 0.029, 10.313], [10.234, 1.636, 9.439], [6.703, 5.48, 9.668], [6.065, 4.091, 13.564], [1.259, 4.335, 6.192], [4.125, 8.691, 8.736], [1.544, 5.629, 10.109], [7.865, 5.227, 7.408], [2.407, 1.551, 6.468], [7.32, 8.251, 12.605], [9.644, 6.233, 12.593], [0.943, 5.465, 8.614], [9.067, 4.085, 7.486], [7.756, 9.176, 9.429], [7.25, 3.494, 14.504], [0.387, 9.993, 8.017], [8.702, 8.866, 12.207], [5.78, 5.508, 14.384], [1.448, 0.438, 5.772], [9.958, 7.798, 12.309], [7.481, 7.179, 16.093], [7.754, 7.709, 8.706], [9.311, 1.672, 11.937], [8.077, 10.421, 8.472], [7.536, 4.703, 10.835], [3.155, 2.945, 13.012], [0.643, 8.482, 5.835], [5.111, 9.277, 6.396], [0.287, 9.986, 6.394], [4.492, 8.036, 7.279], [2.027, 2.975, 5.734], [0.948, 0.635, 9.018], [1.867, 4.512, 7.695], [10.1, 1.704, 14.459], [8.454, 9.759, 20.983], [2.16, 2.921, 14.256], [4.573, 9.752, 22.47], [6.172, 9.208, 18.082], [10.052, 0.783, 18.306], [8.5, 0.97, 16.84], [8.438, 9.946, 18.9], [1.211, 1.983, 15.754], [8.951, 6.066, 14.017], [4.443, 8.011, 18.333], [0.62, 0.997, 22.08], [4.006, 5.983, 15.445], [7.339, 1.01, 20.7], [6.013, 6.577, 18.589], [5.451, 0.768, 16.738], [5.871, 1.005, 22.094], [2.427, 4.688, 17.996], [3.211, 6.243, 20.989], [9.596, 8.116, 17.347], [1.764, 9.745, 22.508], [2.248, 5.23, 16.086], [4.574, 6.246, 22.471], [3.286, 6.294, 18.881], [1.766, 6.242, 22.508], [1.081, 0.334, 12.704], [7.019, 6.258, 22.522], [1.769, 2.743, 22.507], [8.646, 6.21, 18.932], [4.624, 4.502, 20.506], [0.622, 7.995, 22.085], [4.62, 1.0, 20.508], [0.621, 4.495, 22.084], [4.03, 1.254, 18.17], [0.603, 8.243, 14.975], [4.577, 2.754, 22.463], [7.44, 4.442, 17.403], [7.895, 5.259, 15.538], [0.513, 7.867, 18.611], [1.981, 8.2, 17.246], [7.015, 0.776, 18.07], [3.101, 2.932, 18.895], [9.478, 4.403, 18.207], [9.866, 1.009, 20.496], [4.502, 4.619, 17.096], [9.871, 8.004, 20.501], [4.624, 7.994, 20.511], [9.824, 9.758, 22.454], [5.87, 4.505, 22.096], [8.457, 6.258, 20.989], [0.709, 5.633, 18.422], [7.342, 8.006, 20.704], [7.02, 2.756, 22.516], [7.016, 9.756, 22.513], [0.818, 0.074, 16.421], [5.802, 4.508, 18.547], [9.683, 4.855, 16.26], [2.093, 0.995, 20.692], [9.825, 6.253, 22.462], [8.709, 2.566, 18.909], [8.455, 2.759, 20.985], [3.21, 9.746, 20.991], [3.593, 9.847, 18.803], [7.662, 7.787, 17.994], [5.818, 2.41, 18.614], [9.868, 4.507, 20.5], [2.097, 7.993, 20.699], [7.341, 4.512, 20.705], [2.093, 4.494, 20.694], [3.041, 1.752, 16.529], [9.827, 2.755, 22.456], [5.872, 8.002, 22.098], [3.209, 2.746, 20.986], [9.3, 8.159, 15.435], [0.469, 2.708, 17.506], [0.896, 8.788, 13.139], [3.267, 7.116, 13.995], [5.817, 9.292, 12.106], [4.559, 7.564, 16.398], [0.634, 6.075, 15.385], [5.03, 9.626, 15.76], [8.385, 1.981, 15.216], [0.665, 9.816, 18.96], [4.59, 2.057, 15.479], [6.438, 7.717, 14.107]]}, "structure_after_r2SCAN": {"cell_angstrom": [10.5, 10.5, 28.0], "elements": "Si O O O O Si O Si O O O O O O O O Si O O O O Si Si O Si Si Si Si O O O O O O O O O Si O O O Si Si O O O Si O Si Si Si Si O O Si O O O O O O O Si Si O O Si Si O Si O O Hf O O O Hf O O Hf O Hf Hf Hf O O O Hf Hf Hf O O O O O O O O O O O Hf O Hf Hf O O O Hf Hf O Hf O Hf O O O O O Hf Hf O O O O O Hf O O O O Hf Hf O Hf O O O O O O O Hf Hf Li O Li O Li O Li Li Li O Li Li", "tags": "111110011001101000000000011101110111111111001001100110110110101100000001212111111121211212121212122122221121111111212222212221112212211122221222111111111111", "positions_angstrom": [[3.587, 8.7, 13.818], [6.503, 4.304, 11.998], [9.171, 10.015, 13.242], [5.137, 9.075, 13.862], [4.086, 10.406, 10.741], [8.188, 0.898, 7.127], [1.486, 5.811, 5.478], [2.604, 0.13, 11.641], [0.644, 5.538, 12.598], [5.612, 6.841, 7.475], [10.018, 4.666, 8.737], [8.311, 3.354, 10.28], [0.472, 3.451, 11.079], [2.063, 1.444, 8.098], [8.811, 9.332, 10.625], [3.98, 1.221, 6.149], [5.26, 0.381, 6.72], [0.76, 6.857, 7.793], [5.217, 0.581, 8.321], [10.128, 4.132, 6.231], [8.543, 2.496, 7.454], [6.962, 6.324, 8.273], [1.515, 7.2, 6.387], [6.756, 0.891, 6.315], [4.861, 9.972, 9.429], [1.405, 4.709, 11.43], [9.7, 2.559, 10.635], [1.552, 9.125, 15.911], [9.312, 0.175, 6.153], [3.216, 1.558, 12.212], [8.739, 5.644, 11.376], [2.842, 4.192, 11.972], [3.102, 7.544, 6.601], [2.934, 9.546, 15.1], [4.7, 3.19, 13.649], [2.821, 9.182, 12.464], [6.272, 9.404, 10.055], [10.135, 0.837, 13.058], [1.646, 0.028, 10.305], [10.236, 1.641, 9.417], [6.708, 5.481, 9.664], [6.085, 4.077, 13.538], [1.259, 4.335, 6.192], [4.125, 8.691, 8.736], [1.559, 5.634, 10.099], [7.865, 5.227, 7.408], [2.407, 1.551, 6.468], [7.346, 8.222, 12.558], [9.669, 6.226, 12.557], [0.943, 5.465, 8.614], [9.067, 4.085, 7.486], [7.757, 9.175, 9.422], [7.277, 3.477, 14.463], [0.387, 9.993, 8.017], [8.725, 8.854, 12.176], [5.801, 5.491, 14.348], [1.448, 0.438, 5.772], [9.985, 7.79, 12.262], [7.512, 7.158, 16.043], [7.754, 7.709, 8.706], [9.335, 1.668, 11.918], [8.077, 10.421, 8.472], [7.553, 4.7, 10.816], [3.173, 2.95, 12.976], [0.643, 8.482, 5.835], [5.111, 9.277, 6.396], [0.287, 9.986, 6.394], [4.492, 8.036, 7.279], [2.027, 2.975, 5.734], [0.948, 0.635, 9.018], [1.867, 4.512, 7.695], [10.129, 1.699, 14.427], [8.492, 9.764, 20.928], [2.159, 2.954, 14.204], [4.611, 9.757, 22.414], [6.218, 9.199, 17.995], [10.096, 0.766, 18.257], [8.538, 0.97, 16.773], [8.469, 9.961, 18.845], [1.236, 2.006, 15.715], [8.968, 6.072, 13.975], [4.49, 8.012, 18.286], [0.657, 1.002, 22.025], [4.035, 5.976, 15.406], [7.376, 1.015, 20.645], [6.055, 6.583, 18.552], [5.49, 0.762, 16.673], [5.908, 1.01, 22.038], [2.468, 4.684, 17.944], [3.249, 6.248, 20.934], [9.639, 8.133, 17.302], [1.802, 9.75, 22.452], [2.278, 5.224, 16.041], [4.611, 6.251, 22.416], [3.31, 6.307, 18.829], [1.803, 6.247, 22.453], [1.101, 0.318, 12.689], [7.056, 6.263, 22.466], [1.806, 2.748, 22.452], [8.692, 6.218, 18.876], [4.661, 4.507, 20.451], [0.659, 8.0, 22.029], [4.657, 1.005, 20.453], [0.658, 4.5, 22.028], [4.073, 1.258, 18.102], [0.638, 8.255, 14.922], [4.614, 2.759, 22.408], [7.486, 4.448, 17.361], [7.932, 5.242, 15.495], [0.552, 7.856, 18.564], [2.0, 8.21, 17.196], [7.058, 0.787, 18.0], [3.144, 2.928, 18.846], [9.523, 4.397, 18.149], [9.904, 1.014, 20.441], [4.546, 4.64, 17.062], [9.908, 8.009, 20.446], [4.661, 8.0, 20.456], [9.861, 9.764, 22.399], [5.908, 4.51, 22.04], [8.494, 6.263, 20.934], [0.749, 5.628, 18.371], [7.379, 8.012, 20.648], [7.057, 2.761, 22.46], [7.054, 9.761, 22.458], [0.865, 0.088, 16.373], [5.853, 4.511, 18.505], [9.727, 4.86, 16.202], [2.13, 1.0, 20.637], [9.862, 6.258, 22.407], [8.739, 2.561, 18.85], [8.492, 2.764, 20.93], [3.247, 9.751, 20.935], [3.639, 9.851, 18.744], [7.705, 7.784, 17.933], [5.847, 2.415, 18.551], [9.906, 4.512, 20.445], [2.134, 7.998, 20.644], [7.379, 4.517, 20.65], [2.13, 4.499, 20.639], [3.068, 1.775, 16.471], [9.864, 2.76, 22.401], [5.91, 8.007, 22.043], [3.247, 2.752, 20.93], [9.339, 8.137, 15.394], [0.511, 2.735, 17.468], [0.924, 8.775, 13.094], [3.296, 7.108, 13.959], [5.821, 9.23, 12.061], [4.589, 7.55, 16.355], [0.674, 6.059, 15.331], [5.101, 9.582, 15.729], [8.386, 1.949, 15.135], [0.696, 9.808, 18.928], [4.614, 1.956, 15.387], [6.477, 7.691, 14.072]]}, "run_times": ["melt and quench of 2 cells with the learned potential PET-MAD, 64 runs (156 atoms): 1,979 to 5,468 s each on 4 vCPUs (AMD EPYC, Intel Xeon).", "r²SCAN relaxation, 126 runs (156 atoms): 79 to 797 s each on 16 vCPUs (AMD EPYC, Intel Xeon).", "HSE06 single point, 4 runs (156 atoms): 360 to 636 s each on 16 vCPUs (AMD EPYC, Intel Xeon)."]}